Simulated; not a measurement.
{"fragment": "SiHCl3", "formula": "SiHCl3", "covered_by": "acac*, 4 in the cell, or 2.6 a nm²", "abbreviations": {"acac": "acetylacetonate, C5H7O2"}, "face": "CoSi(100)", "about": "Part of a network of reactions for the thermal atomic layer deposition of CoSi on itself. The slab was cut from the crystal at rev-vdW-DF2's lattice (a = 4.419 Å), and is 7.5 Å thick, with its lowest 50% of atoms held and Co and Si outermost. In rev-vdW-DF2 it had the lowest surface energy, by only 1 to 3%, of 29 endings of 6 low-index faces that aren't polar, each in its smallest cell, at chemical potentials midway between those of the film's equilibria with its two neighbouring solids. In rev-vdW-DF2's tests of this slab with Cl, CO and an adatom, a finer k-mesh than the energies' moved an energy of adsorption by up to 0.008 eV (0.5%), a wider cell (where the site was the same) by 0.005 eV (0.3%), and more held layers by 0.01 eV (0.7%), where the percentages are of those energies' mean size. The clean slab has no moment in rev-vdW-DF2, but r²SCAN+rVV10 has a magnetic state that is 20 meV an atom lower, which isn't used.", "method": "Plane-wave PAW DFT in our DFT code. rev-vdW-DF2 made the structures and vibrations, from starts that learned potentials proposed, and r²SCAN+rVV10, optB88-vdW and RPBE are single points on those structures. optB88-vdW is close kin to rev-vdW-DF2, so their agreement shows little. RPBE has no dispersion, so it binds large fragments too weakly, to the slab and to each other. A star marks what is adsorbed. Energies are electronic, with no zero-point energy unless they say so. PET-MAD ran with D3 dispersion. The slab is Co64Si64, with its lowest 64 atoms held, in a cell of 1.56 nm² by 27.5 Å, with a dipole correction. Its k-mesh is 2×2 shifted for structures and 2×2 shifted for energies, which are extrapolated from a Gaussian smearing of 0.2 eV. Each energy had a search for lower electronic states. rev-vdW-DF2's also tested for a magnet, and the other methods have spin only where it found one. In a bond or a structure the slab's atoms are marked (s) and the layer's (l), and z is from the slab's highest atom under the layer alone. Atoms count as bonded within 1.22 times the sum of their covalent radii plus 0.1 Å, and hollows of different stacking aren't told apart. Wavenumbers are with the slab held still, so by the reduced mass the stretch of a bond to one of its atoms is too low, by up to about half where that atom is much the lighter. The layer is held still too, so the stretch of a heavy atom's bond to one of its light atoms can be several times too low. The layer's copies are spectators, and whatever the equation names is added to them. Every structure has that same count, which stay whole on the slab but are arranged anew, and its energy is taken against the layer alone, as its own search arranged it, which needn't be the lowest way. What is added can squeeze the spectators into the rest of a small cell, which can cost more than on a wide face at this coverage. Only a metal atom that is added, bare or in a complex, may bond to spectators, and not if one of its ligands is their like. Any other bond to one counts as another species, and so as another step. Whether such a layer would form, or last at a process's temperature, isn't tested here.", "the_layer_alone_in_rev-vdW-DF2": {"copies_by_their_bonds": {"C to 1 Co (×3); O to 1 Si (×2)": 1, "C to 1 Co (×2); O to 1 Si (×2)": 1, "C to 1 Co; C to 1 Co and 1 Si; O to 1 Si (×2)": 1, "O to 1 Co; O to 1 Si": 1}}, "known_errors": ["Against 9 binding energies of H, O and small molecules on Ru, Rh and Ir, derived from measurements, the mean absolute error was 0.33 eV (29% of the mean size) in rev-vdW-DF2, 0.49 (43%) in r²SCAN+rVV10, 0.33 (29%) in optB88-vdW and 0.29 (25%) in RPBE. In rev-vdW-DF2, all of them were too strong. RPBE's error is mostly that of NH₃ and two alkanes, which it binds too weakly or not at all. In rev-vdW-DF2, 7 differences between them of over 0.2 eV (0.61 on average) were 25% off, and 100% had the right sign. So rev-vdW-DF2 missed our pass mark (0.2 eV and 25%, with differences under 50% off and 85% right in sign). Trends between faces are barely tested. No measured case had a halogen, a precursor or a large ligand, or was on Mo or a compound.", "That check is of clean faces. Among spectators only two values were checked, water's binding among O on Ru and CO's barrier to burning among O on Rh (with 0.44 of a layer, against the measured 0.5), and the mean absolute error was 0.18 eV (20% of the mean size) in rev-vdW-DF2, 0.33 (37%) in r²SCAN+rVV10, 0.18 (21%) in optB88-vdW and 0.27 (30%) in RPBE. These are too few for a pass.", "A lower arrangement may exist. A fragment that is no step's reactant has seldom had such a start.", "Of 161 random states and tops on covered faces, a search twice as long from another seed found one lower by over 0.1 eV for 29 (18%), by 1.12 eV at most, and only a higher one for 25. It found one for 1 of the 2 that had none.", "In 14 random cases with no spin in the narrower cells, VASP's r²SCAN+rVV10 gave the saddles' heights over their two ends within 0.008 eV of this program's on average (1.0% of their mean size), and 0.04 eV at worst."], "search": "The learned potential PET-MAD relaxed 56 starts, and then 32 changes to the lowest. The starts brought the free molecule down onto the layer or into a hole in it, or took its poses from the clean face, so a lower form may lie behind a barrier. Some were set aside, as it bonded to a spectator (1 start). Another learned potential relaxed the lowest again. DFT relaxed 4 of the proposed structures.", "reaction": "SiHCl3(g) → SiHCl3*", "its_energy_eV": {"covered": {"rev-vdW-DF2": -0.53, "r²SCAN+rVV10": -0.55, "optB88-vdW": -0.7, "RPBE": 0.2, "range": "0.90 eV, 182% of their mean size (0.17 eV without RPBE)", "signs": "differ, but only by RPBE's"}, "clean": {"r²SCAN+rVV10": -1.27, "optB88-vdW": -1.19, "RPBE": 0.01}}, "rise_from_the_clean_face_eV": {"r²SCAN+rVV10": 0.71, "optB88-vdW": 0.49, "RPBE": 0.19, "signs": "agree"}, "in_rev-vdW-DF2": {"bonded": "it lies clear of the slab", "bonded_on_the_clean_face": "Si to 1 Co; Cl to 1 Co (×2)", "bonds_to_the_slab_Å": "none, and the nearest contact is 3.52 Å", "own_bonds_Å": {"Cl1–Si2": 2.06, "Si2–H3": 1.47, "Si2–Cl4": 2.05, "Si2–Cl5": 2.06}, "bader_charge_e": -0.01, "bader_charges_e": {"Cl1": -0.74, "Si2": 2.79, "H3": -0.58, "Cl4": -0.73, "Cl5": -0.74}, "work_function_eV": {"the_layer_alone": 3.63, "with_it": 3.92}, "wavenumbers_cm-1": "26 33 38 41 56 60 168 169 235 461 550 556 744 778 2271", "to_the_nearest_spectators_Å": ["H3–O(l) 2.57", "Cl5–H(l) 2.98", "Si2–O(l) 3.32"], "structure_Å": "Cl1 0.00 0.00 4.81; Si2 0.06 -2.02 4.44; H3 0.51 -2.32 3.07; Cl4 -1.79 -2.81 4.82; Cl5 1.39 -2.86 5.78; O(l) 1.45 -4.04 1.41; H(l) 3.66 -3.30 3.91; O(l) -1.34 -1.03 1.60"}, "notes": ["Some of the clean face's values are from a cell of another width.", "SiHCl3* is bound differently on the clean face (Si to 1 Co; Cl to 1 Co (×2)), so the two faces' values are of unlike states."], "doubts": ["Some of these results are doubtful; see the notes after them."], "notes_on_the_results": {"doubts": ["SiHCl3* on the clean face has a pose 0.54 eV lower in rev-vdW-DF2 that counts as broken, though its Si–H distance is only 1.91 Å, so its energy depends on where a bond is taken to end.", "In rev-vdW-DF2 4 of 5 starts of SiHCl3* on the clean face didn't stay as they were. The lowest of those became SiCl3* + H*, 0.54 eV below the given state, which may be short-lived.", "On PET-MAD 16 of 112 starts of SiHCl3* on the clean face broke up, so it may split as it lands. Its state is only the lowest that stayed whole."]}, "run_times": ["a search for a fragment's layers with the learned potential PET-MAD (268 atoms): 9,609 s on 16 vCPUs (AMD EPYC).", "anneals by molecular dynamics, and relaxations with a learned potential, and not DFT (184 atoms): 136 s on one shared H100.", "relaxations with a learned potential, and not DFT, 2 runs (184 to 189 atoms): 2 to 3 s each on one shared H100.", "rev-vdW-DF2 relaxation of a slab in our DFT code, 8 runs (184 to 189 atoms): 220 to 1,452 s each on 16 vCPUs (AMD EPYC, Intel Xeon).", "rev-vdW-DF2 single point on a slab in our DFT code, with a search for lower electronic states, 3 runs (184 to 189 atoms): 101 to 3,973 s each on 16 vCPUs (AMD EPYC, Intel Xeon).", "a search for a fragment's poses with the learned potential PET-MAD (133 atoms): 1,006 s on 16 vCPUs (AMD EPYC).", "a search for a fragment's poses among spectators with the learned potential PET-MAD (189 atoms): 1,671 s on 16 vCPUs (Intel Xeon).", "r²SCAN+rVV10 single point on a slab in our DFT code, with a search for lower electronic states, 2 runs (184 to 189 atoms): 272 to 383 s each on 16 vCPUs (AMD EPYC).", "optB88-vdW single point on a slab in our DFT code, with a search for lower electronic states, 2 runs (184 to 189 atoms): 100 s each on 16 vCPUs (AMD EPYC, Intel Xeon).", "RPBE single point on a slab in our DFT code, with a search for lower electronic states, 2 runs (184 to 189 atoms): 55 to 63 s each on 16 vCPUs (AMD EPYC).", "rev-vdW-DF2 force constants of an adsorbate by finite differences in our DFT code (189 atoms): 2,545 s on 16 vCPUs (Intel Xeon)."]}